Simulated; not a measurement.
{"formula": "(H5O2)2(SO4)", "space_group": "P-42_1c", "property": "spin–orbit splittings at the band edges", "method": {"name": "r²SCAN with spin–orbit coupling", "program": "dft", "known_error": "In our tests on 11 semiconductors with no atom heavier than tellurium, r²SCAN's split-off energies were typically 5% under the measured ones (in Carrier and Wei, arXiv:cond-mat/0403409), while its gaps are usually too narrow, and its spin splittings have had only one test against measurement (Sakano et al., arXiv:1205.3005)."}, "notes": ["The bands, and so the gap, were made self-consistent with spin–orbit coupling, with no atom moved.", "The remaining notes are on the crystal's structure and ground state.", "In a crystal of molecules, the gap in r²SCAN+rVV10 was typically 35 to 45% narrower than by G₀W₀ in our tests."], "values": {"r²SCAN_gap_without_the_coupling_eV": 6.28, "r²SCAN_gap_with_the_coupling_eV": 6.28, "valence_top_at": "R", "conduction_bottom_at": "Γ", "valence_spin_splitting_meV": 0, "valence_spin_splitting_coefficient_α_eV_Å": "under 0.05", "conduction_spin_splitting_meV": 0, "conduction_spin_splitting_coefficient_α_eV_Å": "under 0.05"}, "structure": {"cell": {"a": 7.388, "c": 6.152}, "sites": [["H", "4d", 0, 0.5, 0.0713], ["H", "8e", 0.0015, 0.7327, 0.6728], ["H", "8e", 0.1497, 0.6897, 0.095], ["S", "2a", 0, 0, 0], ["O", "8e", 0.0578, 0.6522, 0.563], ["O", "8e", 0.0909, 0.1382, 0.8638]], "relaxed_in": "r²SCAN+rVV10", "starting_structure": "a measured one, of the deuterated compound, from the Crystallography Open Database"}, "ground_state": {"method": "r²SCAN+rVV10", "program": "dft", "energy_above_hull_meV_per_atom": 0, "magnetic_order": "none"}, "notes_on_the_results": {"notes": ["Without the coupling, neither edge is a threefold level that lies clear of the other bands, so no split-off energy is given.", "Spins at the valence edge: the band's two branches lie within 1 meV of each other. Near R they have no splitting that is linear in k, or one with a coefficient under 0.05 eV Å. The fit gives about 0.010, which is too small to be resolved here.", "Spins at the conduction edge: the band's two branches lie within 1 meV of each other. Near Γ they have no splitting that is linear in k, or one with a coefficient under 0.05 eV Å.", "The remaining notes are on the crystal's structure and ground state.", "Its volume ends 6% smaller than in the measured structure from which it began. The calculation leaves out thermal and zero-point expansion."]}, "run_times": {"this_property": ["r²SCAN single point, 2 runs (38 atoms): 15 s (36 k-points) and 27 s (108 k-points) on 4 vCPUs (AMD EPYC).", "r²SCAN single point with band energies, 2 runs (38 atoms, 36 k-points): 9 s (bands at 21 k-points) and 11 s (bands at 38 k-points) on 16 vCPUs (AMD EPYC).", "r²SCAN+SOC single point with band energies (38 atoms, 36 k-points, with a search for the band edges over many further k-points): 53 s on 16 vCPUs (AMD EPYC).", "Together these used 22 vCPU-minutes."]}}